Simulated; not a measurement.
{"formula": "Ba3BiN", "space_group": "P6_3/mmc", "property": "Seebeck coefficient against doping and temperature", "of": {"carriers": "electrons"}, "method": {"name": "Boltzmann equation at a constant relaxation time, on HSE06's bands with spin–orbit coupling", "program": "The DFT code and BoltzTraP2 26.3.1", "known_error": "In our tests on 16 doped crystals with gaps under 1 eV in r²SCAN, it missed 66 measured coefficients by 20 μV/K in the median, and nine in ten by under 70. Our tests had bands that were fitted to HSE06's levels at fewer k-points."}, "notes": ["Each mass is that of one parabolic band with as many electrons and the same conductivity or Seebeck coefficient. Those are of the electrons alone, and count the undoped crystal's own among them.", "The values without an axis are for grains of all orientations side by side.", "While one sign of carrier conducts, the coefficient depends on how the relaxation time changes with energy, and not on its length. The second set of values has scattering in proportion to the density of states, which in doped crystals missed measurements by more, nearly always falling short, and sometimes had the wrong sign.", "Doping only moves the Fermi level in the static crystal's bands, which is crude at 10²¹ per cm³. Phonon drag and polarons are left out, and whether the crystal can be so doped or so heated isn't calculated.", "The remaining notes are on the crystal's structure and ground state.", "Without spin–orbit coupling, the gap in r²SCAN+rVV10 of a compound of Pb, Bi or Po can be far wider than the real one, as it is in PbTe and Bi₂Te₃.", "With spin–orbit coupling a gap in r²SCAN+rVV10 is usually too narrow, so it needn't be nearer the real one than the gap without."], "caution": "Some of these results are doubtful; see the notes after them.", "structure": {"cell": {"a": 7.616, "c": 6.668}, "sites": [["Ba", "6h", 0.8413, 0.6826, 0.25], ["Bi", "2c", "1/3", "2/3", 0.25], ["N", "2a", 0, 0, 0]], "relaxed_in": "r²SCAN+rVV10", "starting_structure": "a calculated one from the Materials Project"}, "values": {"net_doping_per_cm3": [1e+18, 1e+19, 1e+20, 1e+21], "seebeck_coefficient_microvolt_per_K": {"300 K": [-418, -240, -111, -52], "600 K": [-565, -371, -199, -97], "900 K": [-621, -456, -271, -134]}, "seebeck_coefficient_with_scattering_by_density_of_states_microvolt_per_K": {"300 K": [-315, -136, -50, -1], "600 K": [-446, -254, -99, -14], "900 K": [-458, -331, -153, -35]}, "seebeck_coefficient_by_axis_microvolt_per_K": {"a": {"300 K": [-415, -237, -109, -46], "600 K": [-559, -364, -192, -88], "900 K": [-612, -446, -261, -124]}, "c": {"300 K": [-446, -262, -122, -73], "600 K": [-602, -407, -235, -127], "900 K": [-662, -504, -317, -163]}}, "conductivity_over_relaxation_time_1e18_per_ohm_m_s": {"300 K": [0.063, 0.59, 5.1, 35], "600 K": [0.05, 0.49, 4.6, 34], "900 K": [0.043, 0.42, 4.0, 32]}, "conductivity_over_relaxation_time_by_axis_1e18_per_ohm_m_s": {"a": {"300 K": [0.083, 0.78, 6.6, 40], "600 K": [0.064, 0.63, 5.8, 38], "900 K": [0.053, 0.52, 4.9, 36]}, "c": {"300 K": [0.022, 0.21, 2.1, 24], "600 K": [0.022, 0.22, 2.2, 24], "900 K": [0.023, 0.22, 2.2, 23]}}, "undoped_seebeck_coefficient_microvolt_per_K": {"600 K": 235, "900 K": 143}, "undoped_seebeck_coefficient_with_scattering_by_density_of_states_microvolt_per_K": {"600 K": 518, "900 K": 394}, "undoped_seebeck_coefficient_by_axis_microvolt_per_K": {"a": {"600 K": 190, "900 K": 131}, "c": {"600 K": 418, "900 K": 191}}, "undoped_conductivity_over_relaxation_time_1e18_per_ohm_m_s": {"600 K": 0.00026, "900 K": 0.013}, "undoped_conductivity_over_relaxation_time_by_axis_1e18_per_ohm_m_s": {"a": {"600 K": 0.00031, "900 K": 0.015}, "c": {"600 K": 0.00015, "900 K": 0.0075}}, "undoped_carriers_of_each_sign_per_cm3": {"600 K": 1900000000000000.0, "900 K": 1.1e+17}, "fermi_level_above_the_conduction_band_bottom_eV": {"300 K": [-0.05, 0.01, 0.11, 0.32], "600 K": [-0.19, -0.06, 0.08, 0.3], "900 K": [-0.35, -0.18, 0.01, 0.27]}, "conductivity_mass_in_electron_masses": {"300 K": [0.45, 0.48, 0.55, 0.82], "600 K": [0.56, 0.57, 0.62, 0.84], "900 K": [0.67, 0.67, 0.71, 0.89]}, "seebeck_mass_in_electron_masses": {"300 K": [0.56, 0.63, 0.88, 1.8], "600 K": [0.87, 0.89, 1.0, 1.7], "900 K": [1.2, 1.2, 1.3, 1.7]}, "highest_power_factor_over_relaxation_time_1e10_W_per_m_K2_s": {"300 K": 9.4, "600 K": 32, "900 K": 57}, "doping_at_that_power_factor_per_cm3": {"300 K": 1e+21, "600 K": 1e+21, "900 K": 1e+21}, "seebeck_coefficient_at_that_power_factor_microvolt_per_K": {"300 K": -52, "600 K": -97, "900 K": -134}, "with_a_coefficient_of_at_least_100_microvolt_per_K": {"highest_power_factor_over_relaxation_time_1e10_W_per_m_K2_s": {"300 K": 6.3, "600 K": 31}, "doping_at_that_power_factor_per_cm3": {"300 K": 1e+20, "600 K": 9e+20}, "seebeck_coefficient_at_that_power_factor_microvolt_per_K": {"300 K": -106, "600 K": -101}}, "gap_of_these_bands_eV": 0.99}, "ground_state": {"method": "r²SCAN+rVV10", "program": "dft", "energy_above_hull_meV_per_atom": 0, "magnetic_order": "none"}, "notes_on_the_results": {"notes": ["HSE06's levels were calculated at every k-point. A rough fit to them, from r²SCAN's bands, served only to choose the first of those k-points.", "The bands have a gap of 0.99 eV, against a gap of 0.76 eV in r²SCAN with spin–orbit coupling.", "Within 0.3 eV of their bottom, the conduction bands have minima at Γ (one valley), at Γ (one valley, 0.06 eV higher), at Γ (one valley, 0.22 eV higher) and at Γ (one valley, shared by 2 bands, 0.27 eV higher).", "The sums count the calculated bands' states within 1.2 eV of the band edges, with BoltzTraP2's limit on the Fermi function's argument (fd._FD_XMAX) set to 60. For the second set, our script finds the mean squared velocity at each energy in bins of 0.005 meV, on up to eight randomly shifted k-meshes.", "BoltzTraP2 interpolated the bands from 45 k-points that symmetry leaves distinct, and misses further points near the edges by about 2 meV. As a check, the sums were repeated with those further points in the interpolation, with other random shifts. That changes the given tables of Seebeck coefficients and conductivities by 4% or less, with a coefficient's size taken as at least 86 μV/K and at most 500.", "The undoped crystal's own electrons and holes change the coefficient by 10 μV/K or more up to 10¹⁸ per cm³ at 900 K, and the second set's often at heavier doping and lower temperature too. Those values hang on the gap, and on giving electrons and holes the same relaxation time.", "The undoped values hang on the gap, and the coefficient above all on the assumption that electrons and holes have the same relaxation time. At 600 K they hold only for a perfect crystal, since a real one's defects can outnumber so few carriers. At 300 K so few carriers cross the gap that they aren't given.", "The highest power factor is sought among the dopings of 10¹⁷ to 10²¹ per cm³ that give the coefficient the carriers' own sign, and leave the Fermi level within 0.5 eV of the gap. At 300, 600 and 900 K it is still rising at one of those limits. At 300 and 600 K its coefficient is under 100 μV/K in size, so the carriers' own conduction of heat would leave a poor thermoelectric.", "The remaining notes are on the crystal's structure and ground state.", "Learned potentials relaxed some other structures of this formula and put them higher, and DFT didn't calculate them, so one may still be lower."]}, "run_times": {"this_property": ["r²SCAN single point, 2 runs (10 atoms): 8 s (36 k-points) and 10 s (150 k-points) on 4 vCPUs (AMD EPYC).", "r²SCAN single point with band energies, 2 runs (10 atoms, 36 k-points): 7 s (bands at 3 k-points) and 13 s (bands at 28 k-points) on 4 vCPUs (AMD EPYC).", "r²SCAN+SOC single point with band energies, 4 runs (10 atoms, 36 k-points): from 9 s (bands at 9 k-points) to 24 s (bands at 40 k-points) on 16 vCPUs (AMD EPYC), summing to 60 s.", "r²SCAN+SOC single point with band energies (10 atoms, 36 k-points, bands at 3 k-points): 20 s on 4 vCPUs (AMD EPYC).", "Gaussian-process model of a hybrid's correction to the bands, 4 runs: 1 s each on 4 vCPUs (Intel Xeon), summing to 4 s.", "HSE06+SOC single point with band energies, 5 runs (10 atoms, 3×3×3 k-mesh, light settings): from 1.8 min (bands at 3 k-points) to 22 min (bands at 65 k-points) on 16 vCPUs, summing to 32 min.", "BoltzTraP2, band interpolation and Boltzmann transport, 2 runs (10 atoms, 12 bands): 23 s (45 irreducible k-points) and 24 s (65 irreducible k-points) on 4 vCPUs (Intel Xeon).", "BoltzTraP2, band interpolation and search for valleys (10 atoms, 12 bands, 45 irreducible k-points): 5 s on 4 vCPUs (Intel Xeon).", "Together these used 8.9 vCPU-hours."]}}